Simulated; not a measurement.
{"formula": "La3Pd4Al4", "space_group": "Immm", "property": "electric field gradients and quadrupole couplings", "method": {"name": "r²SCAN", "program": "our DFT code", "known_error": "In our tests on 74 crystals, 83 quadrupole couplings of various elements lay typically 10% from the measured ones, and within 25% four times in five, though small ones can be far off."}, "notes": ["The gradients are for atoms at rest. Vzz is the tensor's principal value of largest size. A coupling is the size of eQVzz/h, for the isotope's tabulated quadrupole moment Q (Stone, IAEA, INDC(NDS)-0833, 2021). A site's number counts its element's sites in the structure's order."], "caution": "Some of these results are doubtful; see the notes after them.", "structure": {"cell": {"a": 4.27, "b": 7.388, "c": 14.422}, "sites": [["La", "2a", 0, 0, 0], ["La", "4j", 0.5, 0, 0.3814], ["Pd", "4h", 0, 0.2154, 0.5], ["Pd", "4i", 0, 0, 0.2183], ["Al", "8l", 0, 0.3073, 0.3185]], "relaxed_in": "r²SCAN", "starting_structure": "a calculated one from the Alexandria database"}, "values": {"sites": {"La1": {"Vzz_1e21_V_per_m2": -5.16, "asymmetry": 0.47, "isotope": "139La", "quadrupole_coupling_size_MHz": 25.7, "highest_NQR_line_MHz": 5.38}, "La2": {"Vzz_1e21_V_per_m2": -13.8, "asymmetry": 0.82, "isotope": "139La", "quadrupole_coupling_size_MHz": 68.5, "highest_NQR_line_MHz": 13.6}, "Pd1": {"Vzz_1e21_V_per_m2": -19.5, "asymmetry": 0.46, "isotope": "105Pd", "quadrupole_coupling_size_MHz": 311, "highest_NQR_line_MHz": 89.8}, "Pd2": {"Vzz_1e21_V_per_m2": 10.6, "asymmetry": 0.26, "isotope": "105Pd", "quadrupole_coupling_size_MHz": 169, "highest_NQR_line_MHz": 49.9}, "Al": {"Vzz_1e21_V_per_m2": 1.21, "asymmetry": 0.85, "Vzz_axis": "at 77° to its shortest bond (to Pd)", "isotope": "27Al", "quadrupole_coupling_size_MHz": 4.29, "highest_NQR_line_MHz": 1.16}}}, "ground_state": {"method": "r²SCAN", "program": "our DFT code", "energy_above_hull_meV_per_atom": 0, "magnetic_order": "none"}, "notes_on_the_results": {"notes": ["By Löwdin's projections, Al's p orbital along the axis of Vzz holds 0.71 electrons, and the two across it 0.78 each on average. These counts move charge from anions to cations, so they compare only between sites with like neighbours, and to about 0.03 electron. In our tests an imbalance of under 0.2 electron followed the gradient poorly.", "The gradient at Pd1 and Pd2 is what is left of large parts that cancel. In our repeats of gradients over 0.3 × 10²¹ V/m² that passed our other checks, our DFT code's and VASP's sizes differed by over a quarter at 3 of 36 sites of Pd and 12 of 55 of Pt.", "At La1, La2, Pd1 and Pd2, a coarser mesh of k-points may change the gradient by up to a quarter, or by 0.04 × 10²¹ V/m² where it is small.", "Where the asymmetry is near 1, Vzz's sign and axis say little."]}, "run_times": {"this_property": ["Our DFT code, r²SCAN single point with electric field gradients, 2 runs (11 atoms): 6 s (432 k-points) and 15 s (960 k-points) on 16 vCPUs (AMD EPYC).", "Our DFT code, r²SCAN single point (11 atoms, 432 k-points): 10 s on 16 vCPUs (AMD EPYC).", "Together these used 8.3 vCPU-minutes."]}}